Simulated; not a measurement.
{"formula": "Ba2CuN2", "space_group": "I4/mmm", "property": "band gap", "method": {"name": "HSE06, without phonons or spin–orbit coupling", "program": "dft", "known_error": "In our tests HSE06 and r²SCAN disagreed on which magnets are half-metals, as on Co₂MnSi and Co₂FeSi, and we have no test of one spin's gap against measurement."}, "notes": ["HSE06 exaggerates a metal's splitting of the spins, and can make a half-metal of one that really has no such gap, or no moments.", "The calculation keeps the crystal's symmetry, so it could miss a gap that needs orbitals or charges to order, or atoms to pair.", "The remaining notes are on the crystal's structure and ground state.", "r²SCAN can give a metal moments that are too large, or that the real one lacks, and can choose the wrong order."], "caution": "The crystal's structure or ground state is in some doubt; see the notes after the results.", "values": {"band_gap_eV": 0.0, "gap_of_one_spin_eV": 1.61, "sizes_of_the_largest_moments_within_atomic_spheres_μB": {"N": 0.33, "Cu": 0.22}}, "structure": {"cell": {"a": 4.075, "c": 12.948}, "sites": [["Ba", "4e", 0, 0, 0.3501], ["Cu", "2a", 0, 0, 0], ["N", "4e", 0, 0, 0.1381]], "relaxed_in": "r²SCAN", "starting_structure": "a calculated one from the Alexandria database"}, "ground_state": {"method": "r²SCAN", "program": "dft", "energy_above_hull_meV_per_atom": 80, "band_gap_eV": 0.0, "magnetic_order": "ferromagnetic", "kind_of_order_is_decided_in_this_method": false}, "notes_on_the_results": {"notes": ["It is a half-metal in HSE06: the majority spin has a gap of 1.61 eV, with the Fermi level about 0.7 eV above the gap's lower edge.", "In r²SCAN it is a half-metal too.", "The remaining notes are on the crystal's structure and ground state.", "The magnetic order is undecided, since the lowest states are too close to rank with confidence."]}, "run_times": {"this_property": ["HSE06 single point with band energies (5 atoms, 147 k-points, bands at 4 k-points, spin-polarised): 19 s on 16 vCPUs (AMD EPYC).", "PBEsol+U single point (5 atoms, 32 k-points, spin-polarised): 5 s on 4 vCPUs (Intel Xeon).", "HSE06 single point (5 atoms, 147 k-points, spin-polarised): 17 s on 16 vCPUs (AMD EPYC).", "Together these used 9.9 vCPU-minutes."]}}